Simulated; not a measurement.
{"formula": "Mg2In2Bi", "space_group": "P4/mbm", "property": "plasma frequency and Fermi velocity", "method": {"name": "r²SCAN+rVV10", "program": "The DFT code and BoltzTraP2 26.3.1", "known_error": "In our tests on 28 metals, its plasma frequencies missed the measured ones by 13% in the median and were mostly too high, most of all in the magnets Fe and FeSn, at 1.7 and 2.6 times the measured."}, "notes": ["BoltzTraP2 interpolated the bands from 1404 irreducible k-points. The sums over the Fermi surface are at 300 K, without spin–orbit coupling. The plasma frequency is Drude's, unscreened. All electrons are taken to have one mean free path λ, which isn't calculated. Correlations that make electrons heavier are left out."], "values": {"plasma_frequency_eV": 6.34, "rms_fermi_velocity_1e5_m_per_s": 10.0, "resistivity_times_mean_free_path_1e-16_ohm_m2": 13.1, "lowest_plasma_frequency_eV": 5.72, "highest_plasma_frequency_eV": 7.42, "resistivity_times_mean_free_path_along_best_axis_1e-16_ohm_m2": 10.3, "resistivity_times_mean_free_path_along_worst_axis_1e-16_ohm_m2": 15.2}, "structure": {"cell": {"a": 8.751, "c": 3.244}, "sites": [["Mg", "4g", 0.1766, 0.6766, 0], ["In", "4h", 0.3768, 0.8768, 0.5], ["Bi", "2b", 0, 0, 0.5]], "relaxed_in": "r²SCAN+rVV10", "starting_structure": "a calculated one from the Alexandria database"}, "ground_state": {"method": "r²SCAN+rVV10", "program": "dft", "energy_above_hull_meV_per_atom": 144, "magnetic_order": "none"}, "notes_on_the_results": {"notes": ["The plasma frequency is 5.72 eV in the ab plane and 7.42 along c, with a root mean square of 6.34. On their own k-mesh, these sums have 0.38 states per eV and atom at the Fermi level.", "The resistivity times λ is 15.2 × 10⁻¹⁶ Ω m² in the ab plane and 10.3 along c, with a harmonic mean of 13.1."]}, "run_times": {"this_property": ["r²SCAN+rVV10 single point with band energies, 9 runs (10 atoms, 192 k-points): from 9 s (bands at 45 k-points) to 70 s (bands at 1,404 k-points) on 16 vCPUs (Intel Xeon), summing to 3.5 min.", "BoltzTraP2, band interpolation and Boltzmann transport, 5 runs (10 atoms, 6 bands): from 7 s (45 irreducible k-points) to 25 s (1,404 irreducible k-points) on 4 vCPUs (AMD EPYC), summing to 69 s.", "Together these used 61 vCPU-minutes."]}}